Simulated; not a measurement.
{"formula": "Rb4La3SbS8", "space_group": "R-3m", "property": "band gap", "method": {"name": "HSE06, without phonons or spin–orbit coupling, but for the values that name the coupling", "program": "dft", "known_error": "In our tests on 150 semiconductors to which it gave 1 to 4 eV, HSE06 missed the measured gap by 0.3 eV on average, and was up to about 1 eV too narrow in ionic ones."}, "notes": ["Whether the gap is direct is left open, since the calculated cell is nearly 4 copies of a smaller one, whose bands it folds together.", "The change that spin–orbit coupling makes to the gap is from HSE06 made self-consistent with it."], "values": {"band_gap_eV": 2.84, "gap_type": null, "least_direct_gap_eV": null, "band_gap_with_spin_orbit_eV": 2.83}, "structure": {"cell": {"a": 8.481, "c": 22.777}, "sites": [["Rb", "3a", 0, 0, 0], ["Rb", "9e", 0.5, 0, 0], ["La", "9d", 0.5, 0, 0.5], ["Sb", "3b", 0, 0, 0.5], ["S", "6c", 0, 0, 0.2342], ["S", "18h", 0.162, 0.838, 0.5662]], "relaxed_in": "r²SCAN+rVV10", "starting_structure": "a calculated one from the Alexandria database"}, "ground_state": {"method": "r²SCAN+rVV10", "program": "dft", "energy_above_hull_meV_per_atom": 25, "band_gap_eV": 2.41, "band_gap_with_spin_orbit_eV": 2.4, "magnetic_order": "none"}, "run_times": {"this_property": ["HSE06 single point with band energies, 2 runs (16 atoms): 19 s (2×2×2 k-mesh, bands at 1 k-point) and 50 s (25 k-points, bands at 4 k-points) on 16 vCPUs (Intel Xeon).", "HSE06+SOC single point with band energies (16 atoms, 2×2×2 k-mesh, bands at 1 k-point): 41 s on 16 vCPUs (AMD EPYC).", "Together these used 29 vCPU-minutes."]}}